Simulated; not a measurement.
{"formula": "GeSe", "space_group": "R-3m", "property": "Seebeck coefficient against doping and temperature", "of": {"carriers": "electrons"}, "method": {"name": "Boltzmann equation at a constant relaxation time, on r²SCAN's bands with spin–orbit coupling and without rVV10", "program": "The DFT code and BoltzTraP2 26.3.1", "known_error": "In our tests on six undoped semimetals at 300 K, it had the wrong sign in four, and missed the measured coefficients by 9 to 177 μV/K. In later tests with the DFT code on ScAs and WSi₂, whose bands overlap by over 1 eV, it had the right signs, and missed their small coefficients by up to 7 μV/K. In our tests on 18 doped crystals with gaps under 1 eV in r²SCAN, it missed 76 measured coefficients by 24 μV/K in the median, and nine in ten by under 100."}, "notes": ["BoltzTraP2 interpolated the bands from 432 k-points that symmetry leaves distinct, and misses further points near the edges by about 1 meV.", "Each mass is that of one parabolic band with as many electrons and the same conductivity or Seebeck coefficient. Those are of the electrons alone, and count the undoped crystal's own among them.", "The values without an axis are for grains of all orientations side by side.", "While one sign of carrier conducts, the coefficient depends on how the relaxation time changes with energy, and not on its length. The second set of values has scattering in proportion to the density of states, which in doped crystals missed measurements by more, nearly always falling short, and sometimes had the wrong sign.", "Doping only moves the Fermi level in the static crystal's bands, which is crude at 10²¹ per cm³. Phonon drag and polarons are left out, and whether the crystal can be so doped or so heated isn't calculated."], "caution": "Some of these results are doubtful; see the notes after them.", "structure": {"cell": {"a": 3.757, "c": 23.292}, "sites": [["Ge", "6c", 0, 0, 0.1252], ["Se", "6c", 0, 0, 0.4012]], "relaxed_in": "r²SCAN+rVV10", "starting_structure": "a calculated one from the Alexandria database"}, "values": {"net_doping_per_cm3": [1e+18, 1e+19, 1e+20, 1e+21], "seebeck_coefficient_microvolt_per_K": {"300 K": [-180, -275, -125, -36], "600 K": [-98, -141, -187, -74], "900 K": [-79, -97, -184, -111]}, "seebeck_coefficient_with_scattering_by_density_of_states_microvolt_per_K": {"300 K": [-59, -219, -94, -7], "600 K": [16, -25, -128, -18], "900 K": [34, 22, -75, -34]}, "seebeck_coefficient_by_axis_microvolt_per_K": {"a": {"300 K": [-228, -284, -127, -37], "600 K": [-122, -162, -191, -75], "900 K": [-92, -110, -192, -111]}, "c": {"300 K": [-58, -244, -120, -28], "600 K": [-31, -76, -170, -67], "900 K": [-36, -52, -153, -111]}}, "conductivity_over_relaxation_time_1e18_per_ohm_m_s": {"300 K": [0.45, 1.1, 9.5, 73], "600 K": [2.9, 3.1, 9.3, 71], "900 K": [6.8, 6.9, 11, 68]}, "conductivity_over_relaxation_time_by_axis_1e18_per_ohm_m_s": {"a": {"300 K": [0.48, 1.3, 11, 91], "600 K": [3.2, 3.5, 11, 88], "900 K": [7.8, 8.0, 13, 84]}, "c": {"300 K": [0.38, 0.73, 5.9, 38], "600 K": [2.2, 2.3, 5.7, 37], "900 K": [4.7, 4.8, 6.6, 36]}}, "undoped_seebeck_coefficient_microvolt_per_K": {"300 K": -136, "600 K": -93, "900 K": -77}, "undoped_seebeck_coefficient_with_scattering_by_density_of_states_microvolt_per_K": {"300 K": -10, "600 K": 21, "900 K": 36}, "undoped_seebeck_coefficient_by_axis_microvolt_per_K": {"a": {"300 K": -191, "600 K": -116, "900 K": -90}, "c": {"300 K": -8, "600 K": -26, "900 K": -34}}, "undoped_conductivity_over_relaxation_time_1e18_per_ohm_m_s": {"300 K": 0.41, "600 K": 2.8, "900 K": 6.8}, "undoped_conductivity_over_relaxation_time_by_axis_1e18_per_ohm_m_s": {"a": {"300 K": 0.43, "600 K": 3.2, "900 K": 7.8}, "c": {"300 K": 0.37, "600 K": 2.2, "900 K": 4.7}}, "undoped_carriers_of_each_sign_per_cm3": {"300 K": 2.7e+18, "600 K": 1.9e+19, "900 K": 4.7e+19}, "fermi_level_above_the_conduction_band_bottom_eV": {"300 K": [-0.06, -0.03, 0.06, 0.3], "600 K": [-0.08, -0.06, 0.03, 0.28], "900 K": [-0.09, -0.08, -0.01, 0.26]}, "conductivity_mass_in_electron_masses": {"300 K": [0.29, 0.29, 0.3, 0.39], "600 K": [0.31, 0.31, 0.32, 0.4], "900 K": [0.34, 0.34, 0.35, 0.42]}, "seebeck_mass_in_electron_masses": {"300 K": [1.1, 1.1, 1.0, 1.2], "600 K": [1.0, 1.0, 1.0, 1.3], "900 K": [1.1, 1.1, 1.1, 1.4]}, "highest_power_factor_over_relaxation_time_1e10_W_per_m_K2_s": {"300 K": 15, "600 K": 39, "900 K": 83}, "doping_at_that_power_factor_per_cm3": {"300 K": 7e+19, "600 K": 3e+20, "900 K": 1e+21}, "seebeck_coefficient_at_that_power_factor_microvolt_per_K": {"300 K": -146, "600 K": -121, "900 K": -111}, "gap_of_these_bands_eV": 0.12}, "ground_state": {"method": "r²SCAN+rVV10", "program": "dft", "energy_above_hull_meV_per_atom": 0, "magnetic_order": "none"}, "notes_on_the_results": {"notes": ["The undoped crystal's own electrons and holes change the coefficient by 10 μV/K or more up to 10¹⁹ per cm³ at 300 K, up to 10²⁰ at 600 K and up to 10²⁰ at 900 K, and the second set's often at heavier doping and lower temperature too. Those values hang on the gap, and on giving electrons and holes the same relaxation time. r²SCAN usually makes a gap too narrow. HSE06 gives these bands a gap of 0.23 eV.", "The bands have a gap of 0.12 eV, against a gap of 0.13 eV without spin–orbit coupling. A narrow gap or an overlap can change much with the method, and these results with it.", "Within 0.3 eV of their bottom, the conduction bands have minima at the zone-boundary point k = (0, 0.5, 1) (3 valleys) and at Γ (one valley, 0.16 eV higher). Here k is in the reciprocal axes of the conventional cell. Valleys with a barrier of under 15 meV between them count as one.", "The undoped values hang on the gap, and the coefficient above all on the assumption that electrons and holes have the same relaxation time. At 600 and 900 K the two sets disagree even in its sign, so the bands alone don't settle it.", "The highest power factor is sought among the dopings of 10¹⁷ to 10²¹ per cm³ that give the coefficient the carriers' own sign, and leave the Fermi level within 0.5 eV of the gap. At 900 K it is still rising at one of those limits.", "The remaining notes are on the crystal's structure and ground state.", "In r²SCAN+rVV10, a gap as narrow as this crystal's is often half the real one, or less."]}, "run_times": {"this_property": ["r²SCAN single point, 2 runs (4 atoms): 4 s (100 k-points) and 5 s (400 k-points) on 4 vCPUs (AMD EPYC).", "r²SCAN single point with band energies, 3 runs (4 atoms, 256 k-points): from 5 s (bands at 8 k-points) to 8 s (bands at 154 k-points) on 4 vCPUs (AMD EPYC), summing to 19 s.", "r²SCAN+SOC single point with band energies, 2 runs (4 atoms, 242 k-points): 14 s (bands at 50 k-points) and 16 s (bands at 61 k-points) on 4 vCPUs (AMD EPYC).", "r²SCAN+SOC single point with band energies, 2 runs (4 atoms, 242 k-points): 8 s (bands at 154 k-points) and 11 s (bands at 199 k-points) on 16 vCPUs (AMD EPYC).", "BoltzTraP2, band interpolation and Boltzmann transport (4 atoms, 4 bands, 432 irreducible k-points): 14 s on 4 vCPUs (AMD EPYC).", "BoltzTraP2, band interpolation and search for valleys (4 atoms, 4 bands, 432 irreducible k-points): 13 s on 4 vCPUs (AMD EPYC).", "Together these used 11 vCPU-minutes."]}}